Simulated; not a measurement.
{"material": "amorphous Zn₀.₆Al₀.₄O₁.₂ on GaN", "family": "amorphous insulators on GaN and silicon carbide", "design": {"channel": "GaN", "host": "Zn", "guest": "Al", "share": 0.4, "nitrogen": 0}, "what": "one periodic stack of amorphous Zn₀.₆Al₀.₄O₁.₂ and GaN(0001), with two interfaces", "formula": "Al26Ga120Zn39H18N120O87", "method": "Quenched from the melt with the learned potential PET-MAD, and partly relaxed in r²SCAN with the channel's inner planes held. The barriers use this stack's line-up, HSE06 edges for the channel, and dielectric-dependent PBE0 edges for the vibrating glass. The channel is two mirrored halves, whose backs are capped with hydrogen and face each other across a gap.", "check_against_measurements": {"summary": "Barriers for holes were compared with 18 photoemission values from three groups, mostly of simple oxides on GaN. A change of insulator within one group's values was 0.63 eV off, against 1.03 eV for predicting no change, but among the metal oxides alone it was hardly better than predicting no change. Barriers for electrons failed the same check (1.6 eV off, no better than no change), and oxynitrides, the interface's own dipole and the other properties are unchecked.", "properties": {"barrier for holes": {"bar": "missed, with an error in a change of 0.63 eV, where 0.5 was allowed and predicting no change gives 1.03", "least_change_taken_as_resolved": "0.65 eV"}}, "failed": {"barrier for electrons": "an error in a change of 1.63 eV, against a bar of 0.50 and 1.60 for predicting no change"}}, "known_limit": "Against 12 measured cases on GaN and SiC, ten of this method's conduction edges were within about 0.8 eV, as often high as low. MgO's was about 3 eV too low, and that of an oxide of Al and Ti 1.5 eV too high. So a change in the barrier for electrons between insulators was no better than predicting none.", "caveats": ["By our own rule, a cell is partly crystallised if its cations' strongest Bragg peak is over half a perfect crystal's. Glassy ones have 0.15 to 0.4 of it, and some lie between.", "The hybrid's gaps of these glasses can miss those of real films by about 2 eV either way. Silica's is 9.9 eV against a measured 8.9 (Afanas'ev and Stesmans, 2000), and MgO's barriers on GaN are 2.3 eV for holes and 0.1 for electrons, against a measured 1.2 and 2.8 (Supardan and colleagues, 2019)."], "against_photoemission": "This very pair wasn't compared. In the check's ZnO on GaN, the barrier for holes is 0.71 eV below one group's measured value. This design may miss by another amount.", "quench_ps": 14.1, "partly_crystallised": false, "strongest_bragg_peak_of_the_cations": 0.236, "barriers_ev": {"electrons": 0.189, "holes": 1.391}, "r2scan_gap_at_one_k_point_ev": 2.296, "largest_force_left_ev_angstrom": 0.06, "structure_from_learned_potential": {"lattice_angstrom": [[9.567, 5.524, 0.0], [-9.567, 5.524, 0.0], [0.0, 0.0, 48.729]], "sites_fractional": [["Ga", 0.0017, 0.5039, 0.5747], ["Ga", 0.1697, 0.8387, 0.5745], ["Ga", 0.9979, 0.0019, 0.5772], ["Ga", 0.1688, 0.3382, 0.576], ["Ga", 0.3389, 0.666, 0.5735], ["Ga", 0.3362, 0.1697, 0.5769], ["Ga", 0.5048, 0.5021, 0.5746], ["Ga", 0.6695, 0.8351, 0.5767], ["Ga", 0.5007, 0.9967, 0.576], ["Ga", 0.6685, 0.3309, 0.5762], ["Ga", 0.8368, 0.6713, 0.5758], ["Ga", 0.8348, 0.1686, 0.5764], ["N", 0.1703, 0.6691, 0.5625], ["N", 0.338, 0.004, 0.5626], ["N", 0.1668, 0.169, 0.564], ["N", 0.3356, 0.4983, 0.5616], ["N", 0.5035, 0.8334, 0.562], ["N", 0.5038, 0.3341, 0.5627], ["N", 0.6704, 0.6702, 0.5625], ["N", 0.8337, 0.0025, 0.563], ["N", 0.6674, 0.1645, 0.5629], ["N", 0.8341, 0.5015, 0.5628], ["N", 0.0023, 0.8382, 0.5624], ["N", 0.0008, 0.3357, 0.5627], ["Ga", 0.1671, 0.667, 0.5223], ["Ga", 0.3345, 0.0011, 0.5227], ["Ga", 0.1665, 0.1666, 0.5233], ["Ga", 0.3333, 0.4991, 0.522], ["Ga", 0.5012, 0.8339, 0.5223], ["Ga", 0.5004, 0.3329, 0.5227], ["Ga", 0.6673, 0.6676, 0.5226], ["Ga", 0.8333, 0.0002, 0.5229], ["Ga", 0.6667, 0.1662, 0.5228], ["Ga", 0.8329, 0.5001, 0.5226], ["Ga", 0.9999, 0.8342, 0.5226], ["Ga", 1.0, 0.3331, 0.5226], ["N", 0.0, 0.5, 0.5094], ["N", 0.1667, 0.8333, 0.5094], ["N", 0.0, 0.0, 0.5094], ["N", 0.1667, 0.3333, 0.5094], ["N", 0.3333, 0.6667, 0.5094], ["N", 0.3333, 0.1667, 0.5094], ["N", 0.5, 0.5, 0.5094], ["N", 0.6667, 0.8333, 0.5094], ["N", 0.5, 0.0, 0.5094], ["N", 0.6667, 0.3333, 0.5094], ["N", 0.8333, 0.6667, 0.5094], ["N", 0.8333, 0.1667, 0.5094], ["Ga", 0.0, 0.5, 0.4692], ["Ga", 0.1667, 0.8333, 0.4692], ["Ga", 0.0, 0.0, 0.4692], ["Ga", 0.1667, 0.3333, 0.4692], ["Ga", 0.3333, 0.6667, 0.4692], ["Ga", 0.3333, 0.1667, 0.4692], ["Ga", 0.5, 0.5, 0.4692], ["Ga", 0.6667, 0.8333, 0.4692], ["Ga", 0.5, 0.0, 0.4692], ["Ga", 0.6667, 0.3333, 0.4692], ["Ga", 0.8333, 0.6667, 0.4692], ["Ga", 0.8333, 0.1667, 0.4692], ["N", 0.1667, 0.6667, 0.4561], ["N", 0.3333, 1.0, 0.4561], ["N", 0.1667, 0.1667, 0.4561], ["N", 0.3333, 0.5, 0.4561], ["N", 0.5, 0.8333, 0.4561], ["N", 0.5, 0.3333, 0.4561], ["N", 0.6667, 0.6667, 0.4561], ["N", 0.8333, 1.0, 0.4561], ["N", 0.6667, 0.1667, 0.4561], ["N", 0.8333, 0.5, 0.4561], ["N", 0.0, 0.8333, 0.4561], ["N", 1.0, 0.3333, 0.4561], ["Ga", 0.1667, 0.6667, 0.4159], ["Ga", 0.3333, 1.0, 0.4159], ["Ga", 0.1667, 0.1667, 0.4159], ["Ga", 0.3333, 0.5, 0.4159], ["Ga", 0.5, 0.8333, 0.4159], ["Ga", 0.5, 0.3333, 0.4159], ["Ga", 0.6667, 0.6667, 0.4159], ["Ga", 0.8333, 1.0, 0.4159], ["Ga", 0.6667, 0.1667, 0.4159], ["Ga", 0.8333, 0.5, 0.4159], ["Ga", 0.0, 0.8333, 0.4159], ["Ga", 1.0, 0.3333, 0.4159], ["N", 0.0, 0.5, 0.4028], ["N", 0.1667, 0.8333, 0.4028], ["N", 0.0, 0.0, 0.4028], ["N", 0.1667, 0.3333, 0.4028], ["N", 0.3333, 0.6667, 0.4028], ["N", 0.3333, 0.1667, 0.4028], ["N", 0.5, 0.5, 0.4028], ["N", 0.6667, 0.8333, 0.4028], ["N", 0.5, 0.0, 0.4028], ["N", 0.6667, 0.3333, 0.4028], ["N", 0.8333, 0.6667, 0.4028], ["N", 0.8333, 0.1667, 0.4028], ["Ga", 0.0, 0.5, 0.3626], ["Ga", 0.1667, 0.8333, 0.3626], ["Ga", 0.0, 0.0, 0.3626], ["Ga", 0.1667, 0.3333, 0.3626], ["Ga", 0.3333, 0.6667, 0.3626], ["Ga", 0.3333, 0.1667, 0.3626], ["Ga", 0.5, 0.5, 0.3626], ["Ga", 0.6667, 0.8333, 0.3626], ["Ga", 0.5, 0.0, 0.3626], ["Ga", 0.6667, 0.3333, 0.3626], ["Ga", 0.8333, 0.6667, 0.3626], ["Ga", 0.8333, 0.1667, 0.3626], ["N", 0.1667, 0.6667, 0.3495], ["N", 0.3333, 1.0, 0.3495], ["N", 0.1667, 0.1667, 0.3495], ["N", 0.3333, 0.5, 0.3495], ["N", 0.5, 0.8333, 0.3495], ["N", 0.5, 0.3333, 0.3495], ["N", 0.6667, 0.6667, 0.3495], ["N", 0.8333, 1.0, 0.3495], ["N", 0.6667, 0.1667, 0.3495], ["N", 0.8333, 0.5, 0.3495], ["N", 0.0, 0.8333, 0.3495], ["N", 1.0, 0.3333, 0.3495], ["H", 0.3333, 1.0, 0.3285], ["H", 0.1667, 0.1667, 0.3285], ["H", 0.3333, 0.5, 0.3285], ["H", 0.5, 0.8333, 0.3285], ["H", 0.6667, 0.6667, 0.3285], ["H", 0.6667, 0.1667, 0.3285], ["H", 0.8333, 0.5, 0.3285], ["H", 0.0, 0.8333, 0.3285], ["H", 1.0, 0.3333, 0.3285], ["Ga", 0.9999, 0.5003, 0.0], ["Ga", 0.1659, 0.8326, 0.0023], ["Ga", 0.003, 0.9977, 0.0019], ["Ga", 0.1667, 0.332, 0.0022], ["Ga", 0.335, 0.6675, 0.0028], ["Ga", 0.3384, 0.1742, 0.9975], ["Ga", 0.5037, 0.4998, 0.9996], ["Ga", 0.6642, 0.8294, 0.0009], ["Ga", 0.502, 0.0007, 0.999], ["Ga", 0.6661, 0.3294, 0.9994], ["Ga", 0.8335, 0.6671, 0.9989], ["Ga", 0.829, 0.1575, 0.0001], ["N", 0.166, 0.6651, 0.0143], ["N", 0.3346, 0.0041, 0.0114], ["N", 0.1702, 0.167, 0.0135], ["N", 0.3361, 0.4998, 0.0134], ["N", 0.4999, 0.8353, 0.0139], ["N", 0.5014, 0.3343, 0.0132], ["N", 0.6674, 0.6645, 0.0131], ["N", 0.8342, 0.9954, 0.0136], ["N", 0.6673, 0.1635, 0.0134], ["N", 0.8331, 0.4997, 0.012], ["N", 0.9986, 0.8292, 0.0145], ["N", 0.9961, 0.3303, 0.0127], ["Ga", 0.1661, 0.6661, 0.0539], ["Ga", 0.3343, 0.0017, 0.0525], ["Ga", 0.168, 0.1665, 0.0534], ["Ga", 0.3346, 0.5, 0.0535], ["Ga", 0.5004, 0.8345, 0.0536], ["Ga", 0.4999, 0.3333, 0.0529], ["Ga", 0.6669, 0.6661, 0.0531], ["Ga", 0.8335, 0.9996, 0.0535], ["Ga", 0.6668, 0.1664, 0.0531], ["Ga", 0.833, 0.5001, 0.0526], ["Ga", 0.9992, 0.8322, 0.0538], ["Ga", 0.9989, 0.3328, 0.0532], ["N", 0.0, 0.5, 0.0664], ["N", 0.1667, 0.8333, 0.0664], ["N", 0.0, 0.0, 0.0664], ["N", 0.1667, 0.3333, 0.0664], ["N", 0.3333, 0.6667, 0.0664], ["N", 0.3333, 0.1667, 0.0664], ["N", 0.5, 0.5, 0.0664], ["N", 0.6667, 0.8333, 0.0664], ["N", 0.5, 0.0, 0.0664], ["N", 0.6667, 0.3333, 0.0664], ["N", 0.8333, 0.6667, 0.0664], ["N", 0.8333, 0.1667, 0.0664], ["Ga", 0.0, 0.5, 0.1066], ["Ga", 0.1667, 0.8333, 0.1066], ["Ga", 0.0, 0.0, 0.1066], ["Ga", 0.1667, 0.3333, 0.1066], ["Ga", 0.3333, 0.6667, 0.1066], ["Ga", 0.3333, 0.1667, 0.1066], ["Ga", 0.5, 0.5, 0.1066], ["Ga", 0.6667, 0.8333, 0.1066], ["Ga", 0.5, 0.0, 0.1066], ["Ga", 0.6667, 0.3333, 0.1066], ["Ga", 0.8333, 0.6667, 0.1066], ["Ga", 0.8333, 0.1667, 0.1066], ["N", 0.1667, 0.6667, 0.1197], ["N", 0.3333, 1.0, 0.1197], ["N", 0.1667, 0.1667, 0.1197], ["N", 0.3333, 0.5, 0.1197], ["N", 0.5, 0.8333, 0.1197], ["N", 0.5, 0.3333, 0.1197], ["N", 0.6667, 0.6667, 0.1197], ["N", 0.8333, 1.0, 0.1197], ["N", 0.6667, 0.1667, 0.1197], ["N", 0.8333, 0.5, 0.1197], ["N", 0.0, 0.8333, 0.1197], ["N", 1.0, 0.3333, 0.1197], ["Ga", 0.1667, 0.6667, 0.1599], ["Ga", 0.3333, 1.0, 0.1599], ["Ga", 0.1667, 0.1667, 0.1599], ["Ga", 0.3333, 0.5, 0.1599], ["Ga", 0.5, 0.8333, 0.1599], ["Ga", 0.5, 0.3333, 0.1599], ["Ga", 0.6667, 0.6667, 0.1599], ["Ga", 0.8333, 1.0, 0.1599], ["Ga", 0.6667, 0.1667, 0.1599], ["Ga", 0.8333, 0.5, 0.1599], ["Ga", 0.0, 0.8333, 0.1599], ["Ga", 1.0, 0.3333, 0.1599], ["N", 0.0, 0.5, 0.173], ["N", 0.1667, 0.8333, 0.173], ["N", 0.0, 0.0, 0.173], ["N", 0.1667, 0.3333, 0.173], ["N", 0.3333, 0.6667, 0.173], ["N", 0.3333, 0.1667, 0.173], ["N", 0.5, 0.5, 0.173], ["N", 0.6667, 0.8333, 0.173], ["N", 0.5, 0.0, 0.173], ["N", 0.6667, 0.3333, 0.173], ["N", 0.8333, 0.6667, 0.173], ["N", 0.8333, 0.1667, 0.173], ["Ga", 0.0, 0.5, 0.2132], ["Ga", 0.1667, 0.8333, 0.2132], ["Ga", 0.0, 0.0, 0.2132], ["Ga", 0.1667, 0.3333, 0.2132], ["Ga", 0.3333, 0.6667, 0.2132], ["Ga", 0.3333, 0.1667, 0.2132], ["Ga", 0.5, 0.5, 0.2132], ["Ga", 0.6667, 0.8333, 0.2132], ["Ga", 0.5, 0.0, 0.2132], ["Ga", 0.6667, 0.3333, 0.2132], ["Ga", 0.8333, 0.6667, 0.2132], ["Ga", 0.8333, 0.1667, 0.2132], ["N", 0.1667, 0.6667, 0.2263], ["N", 0.3333, 1.0, 0.2263], ["N", 0.1667, 0.1667, 0.2263], ["N", 0.3333, 0.5, 0.2263], ["N", 0.5, 0.8333, 0.2263], ["N", 0.5, 0.3333, 0.2263], ["N", 0.6667, 0.6667, 0.2263], ["N", 0.8333, 1.0, 0.2263], ["N", 0.6667, 0.1667, 0.2263], ["N", 0.8333, 0.5, 0.2263], ["N", 0.0, 0.8333, 0.2263], ["N", 1.0, 0.3333, 0.2263], ["H", 0.3333, 1.0, 0.2473], ["H", 0.1667, 0.1667, 0.2473], ["H", 0.3333, 0.5, 0.2473], ["H", 0.5, 0.8333, 0.2473], ["H", 0.6667, 0.6667, 0.2473], ["H", 0.6667, 0.1667, 0.2473], ["H", 0.8333, 0.5, 0.2473], ["H", 0.0, 0.8333, 0.2473], ["H", 1.0, 0.3333, 0.2473], ["O", 0.6728, 0.9813, 0.6546], ["O", 0.8565, 0.448, 0.895], ["Al", 0.7031, 0.4597, 0.8994], ["O", 0.9801, 0.4326, 0.838], ["O", 0.2343, 0.4981, 0.8121], ["O", 0.0067, 0.5065, 0.614], ["O", 0.1446, 0.1423, 0.9066], ["Zn", 0.7956, 0.3022, 0.7167], ["Al", 0.6171, 0.5943, 0.8696], ["O", 0.0025, 0.9131, 0.7102], ["O", 0.2376, 0.5376, 0.7594], ["O", 0.8202, 0.8334, 0.6602], ["Zn", 0.6484, 0.6806, 0.722], ["O", 0.8447, 0.677, 0.6136], ["O", 0.8492, 0.7004, 0.9611], ["Zn", 0.6838, 0.4591, 0.6897], ["Zn", 0.8528, 0.4745, 0.8525], ["Al", 0.4056, 0.0417, 0.8484], ["O", 0.0002, 0.7215, 0.6669], ["O", 0.0583, 0.8632, 0.9146], ["Zn", 0.3375, 0.0026, 0.6366], ["O", 0.7776, 0.6393, 0.706], ["O", 0.005, 0.2968, 0.7832], ["O", 0.4091, 0.8537, 0.762], ["O", 0.2633, 0.6175, 0.8636], ["O", 0.5047, 0.162, 0.6585], ["Zn", 0.8779, 0.099, 0.7842], ["Zn", 0.2411, 0.7519, 0.8818], ["Al", 0.6503, 0.0577, 0.8906], ["Al", 0.7229, 0.9723, 0.9425], ["O", 0.3515, 0.2154, 0.9592], ["Zn", 0.5034, 0.3277, 0.6343], ["O", 0.785, 0.7621, 0.8148], ["O", 0.2465, 0.909, 0.8663], ["O", 0.5383, 0.6871, 0.7591], ["O", 0.334, 0.4074, 0.9173], ["Zn", 0.9895, 0.3164, 0.9514], ["O", 0.1428, 0.3185, 0.8617], ["O", 0.5292, 0.8645, 0.7136], ["Al", 0.5912, 0.8709, 0.7482], ["Zn", 0.16, 0.1615, 0.9469], ["Zn", 0.1945, 0.6845, 0.6248], ["Al", 0.799, 0.8767, 0.8409], ["O", 0.7056, 0.1922, 0.9172], ["O", 0.2819, 0.0811, 0.7672], ["Zn", 0.4137, 0.6938, 0.6884], ["Al", 0.1692, 0.6651, 0.9504], ["O", 0.8387, 0.1696, 0.7043], ["Zn", 0.1686, 0.7358, 0.6773], ["O", 0.8781, 0.7505, 0.7585], ["O", 0.3365, 0.8094, 0.6535], ["Al", 0.8717, 0.3003, 0.901], ["O", 0.82, 0.9149, 0.9241], ["O", 0.1726, 0.8381, 0.6122], ["O", 0.3322, 0.375, 0.7625], ["Al", 0.0017, 0.347, 0.6279], ["Al", 0.9172, 0.9058, 0.7415], ["O", 0.3523, 0.6605, 0.6118], ["Zn", 0.1369, 0.986, 0.8466], ["Zn", 0.9611, 0.9587, 0.8992], ["O", 0.5829, 0.9229, 0.9161], ["Zn", 0.7035, 0.7137, 0.9386], ["Al", 0.1915, 0.3669, 0.7857], ["Zn", 0.6535, 0.1453, 0.6344], ["O", 0.4524, 0.496, 0.854], ["O", 0.8537, 0.1885, 0.6148], ["O", 0.8271, 0.1571, 0.8788], ["Zn", 0.0187, 0.8478, 0.6326], ["Zn", 0.4451, 0.6679, 0.8472], ["O", 0.9612, 0.9709, 0.8593], ["O", 0.0437, 0.9907, 0.9655], ["O", 0.6772, 0.321, 0.614], ["O", 0.3167, 0.6635, 0.9647], ["O", 0.6636, 0.5957, 0.9057], ["Al", 0.1743, 0.3122, 0.8983], ["O", 0.339, 0.1741, 0.6144], ["Zn", 0.9527, 0.157, 0.8514], ["Zn", 0.7037, 0.9842, 0.6939], ["Zn", 0.1853, 0.024, 0.6951], ["O", 0.8325, 0.1343, 0.9618], ["Zn", 0.3462, 0.8509, 0.7243], ["Al", 0.4273, 0.9051, 0.9313], ["Al", 0.3855, 0.5348, 0.7464], ["Al", 0.9901, 0.2528, 0.6832], ["Al", 0.8385, 0.9844, 0.6395], ["O", 0.0996, 0.9264, 0.8093], ["O", 0.4138, 0.0477, 0.9185], ["O", 0.6691, 0.84, 0.615], ["Al", 0.3609, 0.5105, 0.6305], ["O", 0.6666, 0.4914, 0.6532], ["O", 0.7527, 0.8845, 0.7303], ["O", 0.9483, 0.5874, 0.7889], ["O", 0.3475, 0.2297, 0.7038], ["O", 0.2689, 0.7524, 0.9207], ["O", 0.455, 0.0245, 0.8147], ["O", 0.1688, 0.3748, 0.6143], ["Al", 0.5648, 0.1873, 0.9373], ["O", 0.0404, 0.3426, 0.9123], ["O", 0.9771, 0.9941, 0.615], ["O", 0.5024, 0.9755, 0.614], ["O", 0.1935, 0.2288, 0.8065], ["O", 0.6207, 0.2911, 0.71], ["O", 0.1776, 0.0075, 0.6563], ["O", 0.9351, 0.4724, 0.7307], ["O", 0.6563, 0.7662, 0.862], ["Al", 0.1529, 0.4701, 0.8445], ["Al", 0.5083, 0.8307, 0.6345], ["O", 0.4792, 0.6663, 0.6537], ["Al", 0.4516, 0.3682, 0.9376], ["O", 0.8033, 0.0289, 0.826], ["O", 0.0249, 0.5043, 0.9614], ["O", 0.7033, 0.4964, 0.8625], ["Al", 0.9011, 0.7803, 0.6852], ["Zn", 0.3101, 0.3786, 0.691], ["O", 0.3251, 0.3651, 0.6528], ["Zn", 0.6411, 0.7527, 0.7934], ["Zn", 0.9783, 0.4428, 0.795], ["Zn", 0.9069, 0.6023, 0.7491], ["O", 0.4923, 0.7678, 0.8135], ["O", 0.6446, 0.8234, 0.9639], ["O", 0.1344, 0.3448, 0.7058], ["Zn", 0.1155, 0.4912, 0.7245], ["O", 0.0037, 0.0401, 0.7663], ["Zn", 0.3346, 0.6852, 0.788], ["O", 0.5049, 0.5116, 0.9609], ["Zn", 0.9385, 0.7533, 0.7972], ["O", 0.5549, 0.3264, 0.9163], ["O", 0.5126, 0.0079, 0.9611], ["O", 0.1646, 0.3292, 0.964], ["O", 0.985, 0.3785, 0.6619], ["O", 0.5001, 0.5078, 0.6122], ["Zn", 0.3259, 0.3146, 0.8389], ["Zn", 0.2414, 0.0127, 0.9025], ["O", 0.6839, 0.9731, 0.7768], ["O", 0.3317, 0.1524, 0.8504], ["O", 0.9845, 0.1312, 0.6589], ["Al", 0.4655, 0.1644, 0.6933], ["Al", 0.0131, 0.8353, 0.9491], ["Zn", 0.6031, 0.9791, 0.8156], ["Zn", 0.3353, 0.2285, 0.7424], ["Zn", 0.824, 0.5045, 0.6297], ["Al", 0.1462, 0.0709, 0.7882], ["O", 0.5418, 0.0326, 0.864], ["O", 0.4457, 0.5527, 0.7125], ["O", 0.139, 0.7956, 0.9644], ["O", 0.2392, 0.6702, 0.7057], ["Zn", 0.3288, 0.5134, 0.9488], ["O", 0.3454, 0.9995, 0.7068], ["Zn", 0.6746, 0.6673, 0.6362], ["Zn", 0.1726, 0.1683, 0.6398], ["Zn", 0.3739, 0.9891, 0.78], ["O", 0.6439, 0.3096, 0.9634]]}, "structure_after_r2scan": {"lattice_angstrom": [[9.567, 5.524, 0.0], [-9.567, 5.524, 0.0], [0.0, 0.0, 48.729]], "sites_fractional": [["Ga", 0.9995, 0.5033, 0.5748], ["Ga", 0.1675, 0.8376, 0.5748], ["Ga", 0.9947, 0.0004, 0.5771], ["Ga", 0.1654, 0.337, 0.576], ["Ga", 0.3359, 0.6649, 0.5737], ["Ga", 0.3336, 0.1698, 0.5763], ["Ga", 0.5022, 0.5015, 0.5746], ["Ga", 0.6668, 0.8344, 0.5765], ["Ga", 0.4979, 0.9957, 0.5759], ["Ga", 0.6664, 0.3301, 0.5761], ["Ga", 0.8342, 0.6696, 0.576], ["Ga", 0.832, 0.1673, 0.5759], ["N", 0.1682, 0.6686, 0.5626], ["N", 0.3351, 0.0033, 0.5626], ["N", 0.1636, 0.168, 0.5639], ["N", 0.3329, 0.4974, 0.5617], ["N", 0.5008, 0.8323, 0.562], ["N", 0.5021, 0.3343, 0.5626], ["N", 0.6683, 0.6696, 0.5626], ["N", 0.8311, 0.0013, 0.5627], ["N", 0.6645, 0.1635, 0.5627], ["N", 0.8321, 0.5007, 0.5628], ["N", 0.0001, 0.8369, 0.5627], ["N", 0.9986, 0.3354, 0.5625], ["Ga", 0.1668, 0.667, 0.5224], ["Ga", 0.3341, 0.0009, 0.5227], ["Ga", 0.166, 0.1666, 0.5233], ["Ga", 0.3331, 0.4991, 0.5221], ["Ga", 0.5009, 0.8338, 0.5223], ["Ga", 0.5004, 0.3332, 0.5227], ["Ga", 0.6672, 0.6676, 0.5227], ["Ga", 0.833, 0.0001, 0.5228], ["Ga", 0.6664, 0.1661, 0.5228], ["Ga", 0.8327, 0.5001, 0.5227], ["Ga", 0.9997, 0.8341, 0.5228], ["Ga", 0.9998, 0.3333, 0.5225], ["N", 0.0, 0.5, 0.5094], ["N", 0.1667, 0.8333, 0.5094], ["N", 0.0, 0.0, 0.5094], ["N", 0.1667, 0.3333, 0.5094], ["N", 0.3333, 0.6667, 0.5094], ["N", 0.3333, 0.1667, 0.5094], ["N", 0.5, 0.5, 0.5094], ["N", 0.6667, 0.8333, 0.5094], ["N", 0.5, 0.0, 0.5094], ["N", 0.6667, 0.3333, 0.5094], ["N", 0.8333, 0.6667, 0.5094], ["N", 0.8333, 0.1667, 0.5094], ["Ga", 0.0, 0.5, 0.4692], ["Ga", 0.1667, 0.8333, 0.4692], ["Ga", 0.0, 0.0, 0.4692], ["Ga", 0.1667, 0.3333, 0.4692], ["Ga", 0.3333, 0.6667, 0.4692], ["Ga", 0.3333, 0.1667, 0.4692], ["Ga", 0.5, 0.5, 0.4692], ["Ga", 0.6667, 0.8333, 0.4692], ["Ga", 0.5, 0.0, 0.4692], ["Ga", 0.6667, 0.3333, 0.4692], ["Ga", 0.8333, 0.6667, 0.4692], ["Ga", 0.8333, 0.1667, 0.4692], ["N", 0.1667, 0.6667, 0.4561], ["N", 0.3333, 1.0, 0.4561], ["N", 0.1667, 0.1667, 0.4561], ["N", 0.3333, 0.5, 0.4561], ["N", 0.5, 0.8333, 0.4561], ["N", 0.5, 0.3333, 0.4561], ["N", 0.6667, 0.6667, 0.4561], ["N", 0.8333, 1.0, 0.4561], ["N", 0.6667, 0.1667, 0.4561], ["N", 0.8333, 0.5, 0.4561], ["N", 0.0, 0.8333, 0.4561], ["N", 1.0, 0.3333, 0.4561], ["Ga", 0.1667, 0.6667, 0.4159], ["Ga", 0.3333, 1.0, 0.4159], ["Ga", 0.1667, 0.1667, 0.4159], ["Ga", 0.3333, 0.5, 0.4159], ["Ga", 0.5, 0.8333, 0.4159], ["Ga", 0.5, 0.3333, 0.4159], ["Ga", 0.6667, 0.6667, 0.4159], ["Ga", 0.8333, 1.0, 0.4159], ["Ga", 0.6667, 0.1667, 0.4159], ["Ga", 0.8333, 0.5, 0.4159], ["Ga", 0.0, 0.8333, 0.4159], ["Ga", 1.0, 0.3333, 0.4159], ["N", 0.0, 0.5, 0.4028], ["N", 0.1667, 0.8333, 0.4028], ["N", 0.0, 0.0, 0.4028], ["N", 0.1667, 0.3333, 0.4028], ["N", 0.3333, 0.6667, 0.4028], ["N", 0.3333, 0.1667, 0.4028], ["N", 0.5, 0.5, 0.4028], ["N", 0.6667, 0.8333, 0.4028], ["N", 0.5, 0.0, 0.4028], ["N", 0.6667, 0.3333, 0.4028], ["N", 0.8333, 0.6667, 0.4028], ["N", 0.8333, 0.1667, 0.4028], ["Ga", 0.0, 0.5, 0.3626], ["Ga", 0.1667, 0.8333, 0.3626], ["Ga", 0.0, 0.0, 0.3626], ["Ga", 0.1667, 0.3333, 0.3626], ["Ga", 0.3333, 0.6667, 0.3626], ["Ga", 0.3333, 0.1667, 0.3626], ["Ga", 0.5, 0.5, 0.3626], ["Ga", 0.6667, 0.8333, 0.3626], ["Ga", 0.5, 0.0, 0.3626], ["Ga", 0.6667, 0.3333, 0.3626], ["Ga", 0.8333, 0.6667, 0.3626], ["Ga", 0.8333, 0.1667, 0.3626], ["N", 0.1667, 0.6667, 0.3495], ["N", 0.3333, 1.0, 0.3495], ["N", 0.1667, 0.1667, 0.3495], ["N", 0.3333, 0.5, 0.3495], ["N", 0.5, 0.8333, 0.3495], ["N", 0.5, 0.3333, 0.3495], ["N", 0.6667, 0.6667, 0.3495], ["N", 0.8333, 1.0, 0.3495], ["N", 0.6667, 0.1667, 0.3495], ["N", 0.8333, 0.5, 0.3495], ["N", 0.0, 0.8333, 0.3495], ["N", 1.0, 0.3333, 0.3495], ["H", 0.3333, 1.0, 0.3285], ["H", 0.1667, 0.1667, 0.3285], ["H", 0.3333, 0.5, 0.3285], ["H", 0.5, 0.8333, 0.3285], ["H", 0.6667, 0.6667, 0.3285], ["H", 0.6667, 0.1667, 0.3285], ["H", 0.8333, 0.5, 0.3285], ["H", 0.0, 0.8333, 0.3285], ["H", 1.0, 0.3333, 0.3285], ["Ga", 0.9998, 0.5001, 0.9998], ["Ga", 0.1656, 0.8324, 0.0022], ["Ga", 0.003, 0.9977, 0.0017], ["Ga", 0.1665, 0.3316, 0.0019], ["Ga", 0.335, 0.6676, 0.0025], ["Ga", 0.3384, 0.1744, 0.9974], ["Ga", 0.5035, 0.4996, 0.9993], ["Ga", 0.6642, 0.8295, 0.0007], ["Ga", 0.502, 0.0005, 0.9988], ["Ga", 0.6658, 0.3289, 0.9993], ["Ga", 0.8331, 0.6671, 0.9986], ["Ga", 0.8286, 0.1573, 0.9999], ["N", 0.166, 0.6651, 0.0142], ["N", 0.3346, 0.0039, 0.0113], ["N", 0.1703, 0.1669, 0.0134], ["N", 0.3359, 0.4996, 0.0132], ["N", 0.5, 0.835, 0.0138], ["N", 0.5015, 0.3344, 0.0131], ["N", 0.6672, 0.6645, 0.013], ["N", 0.8344, 0.9956, 0.0135], ["N", 0.6671, 0.1632, 0.0134], ["N", 0.8331, 0.4998, 0.0118], ["N", 0.9986, 0.8293, 0.0143], ["N", 0.996, 0.3302, 0.0125], ["Ga", 0.1661, 0.6661, 0.0539], ["Ga", 0.3344, 0.0018, 0.0524], ["Ga", 0.168, 0.1666, 0.0533], ["Ga", 0.3345, 0.4999, 0.0534], ["Ga", 0.5004, 0.8346, 0.0535], ["Ga", 0.4999, 0.3334, 0.0529], ["Ga", 0.6669, 0.6661, 0.053], ["Ga", 0.8334, 0.9996, 0.0534], ["Ga", 0.6667, 0.1662, 0.0531], ["Ga", 0.833, 0.5002, 0.0525], ["Ga", 0.999, 0.8322, 0.0537], ["Ga", 0.9988, 0.3328, 0.053], ["N", 0.0, 0.5, 0.0664], ["N", 0.1667, 0.8333, 0.0664], ["N", 0.0, 0.0, 0.0664], ["N", 0.1667, 0.3333, 0.0664], ["N", 0.3333, 0.6667, 0.0664], ["N", 0.3333, 0.1667, 0.0664], ["N", 0.5, 0.5, 0.0664], ["N", 0.6667, 0.8333, 0.0664], ["N", 0.5, 0.0, 0.0664], ["N", 0.6667, 0.3333, 0.0664], ["N", 0.8333, 0.6667, 0.0664], ["N", 0.8333, 0.1667, 0.0664], ["Ga", 0.0, 0.5, 0.1066], ["Ga", 0.1667, 0.8333, 0.1066], ["Ga", 0.0, 0.0, 0.1066], ["Ga", 0.1667, 0.3333, 0.1066], ["Ga", 0.3333, 0.6667, 0.1066], ["Ga", 0.3333, 0.1667, 0.1066], ["Ga", 0.5, 0.5, 0.1066], ["Ga", 0.6667, 0.8333, 0.1066], ["Ga", 0.5, 0.0, 0.1066], ["Ga", 0.6667, 0.3333, 0.1066], ["Ga", 0.8333, 0.6667, 0.1066], ["Ga", 0.8333, 0.1667, 0.1066], ["N", 0.1667, 0.6667, 0.1197], ["N", 0.3333, 1.0, 0.1197], ["N", 0.1667, 0.1667, 0.1197], ["N", 0.3333, 0.5, 0.1197], ["N", 0.5, 0.8333, 0.1197], ["N", 0.5, 0.3333, 0.1197], ["N", 0.6667, 0.6667, 0.1197], ["N", 0.8333, 1.0, 0.1197], ["N", 0.6667, 0.1667, 0.1197], ["N", 0.8333, 0.5, 0.1197], ["N", 0.0, 0.8333, 0.1197], ["N", 1.0, 0.3333, 0.1197], ["Ga", 0.1667, 0.6667, 0.1599], ["Ga", 0.3333, 1.0, 0.1599], ["Ga", 0.1667, 0.1667, 0.1599], ["Ga", 0.3333, 0.5, 0.1599], ["Ga", 0.5, 0.8333, 0.1599], ["Ga", 0.5, 0.3333, 0.1599], ["Ga", 0.6667, 0.6667, 0.1599], ["Ga", 0.8333, 1.0, 0.1599], ["Ga", 0.6667, 0.1667, 0.1599], ["Ga", 0.8333, 0.5, 0.1599], ["Ga", 0.0, 0.8333, 0.1599], ["Ga", 1.0, 0.3333, 0.1599], ["N", 0.0, 0.5, 0.173], ["N", 0.1667, 0.8333, 0.173], ["N", 0.0, 0.0, 0.173], ["N", 0.1667, 0.3333, 0.173], ["N", 0.3333, 0.6667, 0.173], ["N", 0.3333, 0.1667, 0.173], ["N", 0.5, 0.5, 0.173], ["N", 0.6667, 0.8333, 0.173], ["N", 0.5, 0.0, 0.173], ["N", 0.6667, 0.3333, 0.173], ["N", 0.8333, 0.6667, 0.173], ["N", 0.8333, 0.1667, 0.173], ["Ga", 0.0, 0.5, 0.2132], ["Ga", 0.1667, 0.8333, 0.2132], ["Ga", 0.0, 0.0, 0.2132], ["Ga", 0.1667, 0.3333, 0.2132], ["Ga", 0.3333, 0.6667, 0.2132], ["Ga", 0.3333, 0.1667, 0.2132], ["Ga", 0.5, 0.5, 0.2132], ["Ga", 0.6667, 0.8333, 0.2132], ["Ga", 0.5, 0.0, 0.2132], ["Ga", 0.6667, 0.3333, 0.2132], ["Ga", 0.8333, 0.6667, 0.2132], ["Ga", 0.8333, 0.1667, 0.2132], ["N", 0.1667, 0.6667, 0.2263], ["N", 0.3333, 1.0, 0.2263], ["N", 0.1667, 0.1667, 0.2263], ["N", 0.3333, 0.5, 0.2263], ["N", 0.5, 0.8333, 0.2263], ["N", 0.5, 0.3333, 0.2263], ["N", 0.6667, 0.6667, 0.2263], ["N", 0.8333, 1.0, 0.2263], ["N", 0.6667, 0.1667, 0.2263], ["N", 0.8333, 0.5, 0.2263], ["N", 0.0, 0.8333, 0.2263], ["N", 1.0, 0.3333, 0.2263], ["H", 0.3333, 1.0, 0.2473], ["H", 0.1667, 0.1667, 0.2473], ["H", 0.3333, 0.5, 0.2473], ["H", 0.5, 0.8333, 0.2473], ["H", 0.6667, 0.6667, 0.2473], ["H", 0.6667, 0.1667, 0.2473], ["H", 0.8333, 0.5, 0.2473], ["H", 0.0, 0.8333, 0.2473], ["H", 1.0, 0.3333, 0.2473], ["O", 0.6643, 0.9792, 0.654], ["O", 0.8559, 0.4491, 0.8949], ["Al", 0.7029, 0.4616, 0.8991], ["O", 0.9795, 0.4327, 0.8384], ["O", 0.2309, 0.4965, 0.8117], ["O", 0.0034, 0.5056, 0.6141], ["O", 0.1439, 0.1401, 0.9059], ["Zn", 0.7743, 0.2889, 0.7181], ["Al", 0.6151, 0.5944, 0.8692], ["O", 0.9853, 0.9055, 0.7096], ["O", 0.2225, 0.5324, 0.759], ["O", 0.8097, 0.8273, 0.6599], ["Zn", 0.6283, 0.6824, 0.7171], ["O", 0.8393, 0.6728, 0.6138], ["O", 0.8481, 0.7001, 0.9608], ["Zn", 0.6678, 0.4468, 0.6907], ["Zn", 0.8547, 0.4791, 0.8524], ["Al", 0.4005, 0.0407, 0.8486], ["O", 0.9953, 0.7227, 0.6668], ["O", 0.0534, 0.8604, 0.9142], ["Zn", 0.3311, 0.0083, 0.6344], ["O", 0.7592, 0.6315, 0.7053], ["O", 0.9972, 0.2937, 0.7832], ["O", 0.3917, 0.848, 0.7634], ["O", 0.2619, 0.6205, 0.8631], ["O", 0.4941, 0.1568, 0.658], ["Zn", 0.8679, 0.0964, 0.7824], ["Zn", 0.2382, 0.7539, 0.8815], ["Al", 0.6486, 0.0566, 0.8902], ["Al", 0.7217, 0.9733, 0.9423], ["O", 0.3495, 0.2153, 0.9591], ["Zn", 0.4998, 0.327, 0.6341], ["O", 0.7783, 0.7572, 0.8141], ["O", 0.2393, 0.9098, 0.8662], ["O", 0.5213, 0.6841, 0.7602], ["O", 0.3317, 0.4056, 0.917], ["Zn", 0.9887, 0.3164, 0.951], ["O", 0.1415, 0.3178, 0.8612], ["O", 0.5163, 0.8618, 0.7144], ["Al", 0.5826, 0.869, 0.7488], ["Zn", 0.1578, 0.1604, 0.9465], ["Zn", 0.1878, 0.6802, 0.6264], ["Al", 0.7936, 0.876, 0.8397], ["O", 0.7057, 0.1917, 0.9167], ["O", 0.2724, 0.0782, 0.766], ["Zn", 0.3886, 0.6946, 0.6865], ["Al", 0.169, 0.6657, 0.9501], ["O", 0.8227, 0.1621, 0.7043], ["Zn", 0.18, 0.78, 0.6788], ["O", 0.8817, 0.7479, 0.7586], ["O", 0.334, 0.8006, 0.6544], ["Al", 0.8702, 0.3001, 0.9], ["O", 0.8196, 0.9187, 0.9234], ["O", 0.17, 0.8364, 0.6127], ["O", 0.3236, 0.3746, 0.7618], ["Al", 0.9933, 0.3436, 0.6276], ["Al", 0.9045, 0.8963, 0.7415], ["O", 0.347, 0.6577, 0.612], ["Zn", 0.1337, 0.9884, 0.8457], ["Zn", 0.9584, 0.9577, 0.8982], ["O", 0.5817, 0.9228, 0.9159], ["Zn", 0.7044, 0.7164, 0.938], ["Al", 0.1826, 0.3644, 0.7852], ["Zn", 0.648, 0.1437, 0.6339], ["O", 0.4512, 0.4979, 0.8529], ["O", 0.8469, 0.1867, 0.6141], ["O", 0.823, 0.1582, 0.8772], ["Zn", 0.0119, 0.8451, 0.6326], ["Zn", 0.4452, 0.6736, 0.8476], ["O", 0.9561, 0.97, 0.8581], ["O", 0.0427, 0.99, 0.9652], ["O", 0.6727, 0.3195, 0.614], ["O", 0.3157, 0.663, 0.9644], ["O", 0.6634, 0.5976, 0.9052], ["Al", 0.1726, 0.3096, 0.8978], ["O", 0.3352, 0.1763, 0.6138], ["Zn", 0.948, 0.1569, 0.8498], ["Zn", 0.6806, 0.9832, 0.6933], ["Zn", 0.162, 0.0269, 0.694], ["O", 0.8318, 0.1346, 0.9617], ["Zn", 0.3313, 0.8467, 0.7266], ["Al", 0.4268, 0.9055, 0.9312], ["Al", 0.372, 0.5342, 0.7459], ["Al", 0.9731, 0.2468, 0.683], ["Al", 0.8294, 0.9785, 0.6395], ["O", 0.0976, 0.9234, 0.8084], ["O", 0.4115, 0.0485, 0.9191], ["O", 0.6635, 0.8392, 0.6147], ["Al", 0.3584, 0.5106, 0.6309], ["O", 0.6615, 0.4858, 0.6537], ["O", 0.7378, 0.8719, 0.7317], ["O", 0.9194, 0.5687, 0.7907], ["O", 0.3287, 0.2185, 0.7033], ["O", 0.2679, 0.7529, 0.9204], ["O", 0.4482, 0.0195, 0.8152], ["O", 0.1606, 0.3696, 0.6143], ["Al", 0.566, 0.1888, 0.9368], ["O", 0.0371, 0.3383, 0.9117], ["O", 0.97, 0.9915, 0.6149], ["O", 0.4936, 0.9728, 0.6139], ["O", 0.1856, 0.2253, 0.8056], ["O", 0.5972, 0.2742, 0.7104], ["O", 0.1712, 0.009, 0.6553], ["O", 0.9156, 0.4593, 0.7316], ["O", 0.6537, 0.7665, 0.8614], ["Al", 0.1524, 0.4708, 0.8444], ["Al", 0.503, 0.8283, 0.6342], ["O", 0.4752, 0.664, 0.654], ["Al", 0.4499, 0.367, 0.9375], ["O", 0.7981, 0.0259, 0.8241], ["O", 0.0249, 0.5049, 0.961], ["O", 0.7028, 0.4979, 0.8622], ["Al", 0.8874, 0.7705, 0.6848], ["Zn", 0.2958, 0.3754, 0.6909], ["O", 0.317, 0.3637, 0.6529], ["Zn", 0.6225, 0.7206, 0.7941], ["Zn", 0.9661, 0.4346, 0.7956], ["Zn", 0.8924, 0.5903, 0.7503], ["O", 0.4917, 0.7658, 0.8128], ["O", 0.6465, 0.8243, 0.9636], ["O", 0.1185, 0.3414, 0.7051], ["Zn", 0.1008, 0.4903, 0.7238], ["O", 0.9931, 0.0344, 0.7656], ["Zn", 0.3283, 0.6807, 0.7881], ["O", 0.5024, 0.51, 0.9607], ["Zn", 0.9354, 0.7485, 0.7975], ["O", 0.5556, 0.3281, 0.9162], ["O", 0.5139, 0.0058, 0.961], ["O", 0.1631, 0.3283, 0.9638], ["O", 0.964, 0.3684, 0.6613], ["O", 0.496, 0.5061, 0.6123], ["Zn", 0.3217, 0.315, 0.8384], ["Zn", 0.2386, 0.0111, 0.9029], ["O", 0.673, 0.9964, 0.7738], ["O", 0.3286, 0.1531, 0.849], ["O", 0.9734, 0.126, 0.6591], ["Al", 0.4437, 0.1498, 0.6923], ["Al", 0.0119, 0.8347, 0.9488], ["Zn", 0.5976, 0.9767, 0.8123], ["Zn", 0.328, 0.229, 0.7421], ["Zn", 0.8214, 0.502, 0.6309], ["Al", 0.1366, 0.0671, 0.7873], ["O", 0.5319, 0.0303, 0.8654], ["O", 0.4283, 0.552, 0.7118], ["O", 0.1385, 0.796, 0.9642], ["O", 0.2209, 0.6721, 0.706], ["Zn", 0.3276, 0.5126, 0.9486], ["O", 0.3172, 0.9763, 0.7028], ["Zn", 0.6673, 0.6614, 0.6365], ["Zn", 0.1626, 0.1696, 0.6392], ["Zn", 0.3596, 0.9864, 0.7815], ["O", 0.6432, 0.3075, 0.9633]]}, "definitions": "The barrier for holes is the channel's valence edge less the insulator's, and that for electrons is the insulator's conduction edge less the channel's. By our own rule, the glass's valence edge passes over one filled level for every 20 anions, which in oxides usually puts it 0.2 to 0.7 eV under the highest, and with nitrogen can put it further. Its conduction edge passes over up to as many empty levels that are spread over fewer than ten atoms.", "run_times": ["r²SCAN and HSE06 on the channel's crystal (4 atoms): 11 s on 16 vCPUs (Intel Xeon).", "melt, quench and vibrations of the glass with PET-MAD, 6 runs (132 atoms): 1,769 to 4,527 s each on 4 vCPUs (AMD EPYC, Intel Xeon).", "r²SCAN relaxation of the glass in the DFT code, 6 runs (132 atoms): 262 to 813 s each on 16 vCPUs (Intel Xeon).", "levels of the glass in the DFT code, once with HSE06 and twice with dielectric-dependent PBE0, 6 runs (132 atoms): 365 to 1,210 s each on 16 vCPUs (AMD EPYC, Intel Xeon).", "melt and quench of the insulator on the channel with PET-MAD, 10 runs (320 atoms): 1,174 to 2,878 s each on 16 vCPUs (AMD EPYC, Intel Xeon).", "r²SCAN relaxation of the stack in the DFT code, 10 runs (410 atoms): 334 to 1,357 s each on 16 vCPUs (Intel Xeon)."]}